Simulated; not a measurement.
{"formula": "P4S3", "space_group": "Pnma", "property": "relaxed structure and ground state", "method": {"name": "optB86b-vdW", "program": "VASP 6.6.1", "in_general": "The crystal is relaxed with density functional theory in VASP, a plane-wave PAW code, using optB86b-vdW, a nonlocal van der Waals functional, with spin. DFT starts from a learned potential's guess (PET-MAD or PET-OMat) where that lies near the starting structure, and from the starting structure too where the guess goes far. A few collinear magnetic orders are tried wherever a moment survives, and the relaxation keeps the starting symmetry unless such an order lowers it. All this is at 0 K, for perfectly ordered crystals, without zero-point energy, spin–orbit coupling or a Hubbard U. VASP gives the energies, forces and stresses, and our own optimiser moves the atoms and the cell, with the stress corrected for the finite cutoff."}, "structure": {"cell": {"a": 10.409, "b": 9.52, "c": 13.581}, "sites": [["P", "4c", 0.0185, 0.25, 0.0041], ["P", "4c", 0.0825, 0.25, 0.2445], ["P", "4c", 0.2163, 0.25, 0.6816], ["P", "4c", 0.4652, 0.25, 0.9708], ["P", "8d", 0.0501, 0.1315, 0.75], ["P", "8d", 0.2375, 0.1309, 0.162], ["S", "4c", 0.1695, 0.25, 0.5298], ["S", "4c", 0.4271, 0.25, 0.3553], ["S", "8d", 0.0667, 0.5792, 0.3717], ["S", "8d", 0.1493, 0.0803, 0.0267]], "relaxed_in": "optB86b-vdW", "starting_structure": "a calculated one from the Materials Project", "before_relaxation": {"space_group": "Pnma", "cell": {"a": 10.702, "b": 9.864, "c": 14.258}, "sites": [["P", "4c", 0.0228, 0.25, 0.0097], ["P", "4c", 0.0797, 0.25, 0.2358], ["P", "4c", 0.208, 0.25, 0.6789], ["P", "4c", 0.4683, 0.25, 0.965], ["P", "8d", 0.048, 0.137, 0.7428], ["P", "8d", 0.2301, 0.1366, 0.16], ["S", "4c", 0.1651, 0.25, 0.5357], ["S", "4c", 0.4315, 0.25, 0.3595], ["S", "8d", 0.0634, 0.5868, 0.3724], ["S", "8d", 0.1475, 0.0875, 0.0318]]}}, "values": {"volume_Å3_per_atom": 24.03, "density_g_per_cm3": 2.17, "formation_energy_eV_per_atom": -0.134, "band_gap_eV": 2.31, "least_direct_gap_eV": 2.33, "magnetic_order": "none"}, "notes_on_the_results": {"notes": ["Relaxed P₄S₃: space group Pnma, 56 atoms in the primitive cell, 24.03 Å³ per atom, 2.17 g/cm³", "Neighbours: P1 and P4 have 3 S at 2.13 to 2.14 Å. P2, P3, P5 and P6 have 1 S at 2.11 to 2.12 Å and 2 P at 2.26 to 2.27 Å. S1, S2, S3 and S4 have 2 P at 2.11 to 2.14 Å (103 to 104° apart).", "The strongest bonds, judged by their lengths, form separate P₄S₃ groups, and the shortest contact between those is P–S at 3.48 Å.", "DFT ends in this structure both from the starting structure and from a learned potential's guess.", "Formation energy: −0.134 eV per atom, from black P (space group Cmce; measured enthalpies usually start from red P or else from white P, which lies higher) and orthorhombic S₈ (space group Fddd).", "Magnetism: no moments survive from a start with parallel spins.", "Band gap (optB86b-vdW): 2.31 eV, indirect, from the zone-boundary point k = (0, 0.5, 0) to a point near k = (0, 0.31, 0). At their nearest, the two edges' k-points lie 0.12 Å⁻¹ apart. The least direct gap is 2.33 eV, at a point near k = (0, 0.38, 0). Here k is in the reciprocal axes of the conventional cell."]}, "run_times": {"this_calculation": ["The learned potential PET-MAD, first guess at the structure, which DFT may not use (56 atoms): 13 s on 4 vCPUs (Intel Xeon).", "VASP, optB86b-vdW single point, 2 runs (56 atoms, 4 k-points, spin-polarised, light settings): 3.9 to 4.0 min each on 32 vCPUs (AMD EPYC).", "The learned potential PET-OMat, finite-difference Hessian to precondition DFT's relaxation, 4 runs (56 atoms): 12 s each on 4 vCPUs (Intel Xeon), summing to 48 s.", "VASP, optB86b-vdW relaxation, 4 runs (56 atoms): from 9.6 min (4 k-points, 4 steps) to 24 min (4 k-points, 12 steps) on 32 vCPUs, summing to 67 min.", "VASP, optB86b-vdW single point with band energies (56 atoms, 8 k-points, bands at 88 k-points): 36 min on 32 vCPUs (Intel Xeon).", "Together these used 59 vCPU-hours."]}}